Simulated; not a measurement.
{"formula": "TlRu(PO4)2", "space_group": "R-3", "property": "refractive index and optical absorption", "method": {"name": "r²SCAN by independent particles, moved to HSE06's gap, without excitons, local fields, phonons or spin–orbit coupling", "program": "dft", "known_error": "We have no test on magnets, and in our tests on 54 other crystals with direct gaps over 1.2 eV, it missed the refractive index measured below the gap by 3% on average."}, "notes": ["Spin–orbit coupling, which is left out, may change the gap and this spectrum.", "The onsets share the error of HSE06's gap. In our one test on a magnet of a 4d or 5d metal HSE06's gap was about 2 eV wider than the measured one, and in 44 magnetic insulators of 3d metals it missed by 0.7 eV on average.", "The remaining notes are on the crystal's structure and ground state.", "The magnetic orders were compared without spin–orbit coupling, which is strong on Ru, and can change which is lowest.", "r²SCAN can choose the wrong magnetic order, or give one to a crystal that really has none."], "caution": "Some of these results are doubtful; see the notes after them.", "values": {"refractive_index_at_long_wavelengths": 2.33, "electronic_permittivity": 5.44, "refractive_index_at_589_nm": 2.61, "refractive_index_at_589_nm_by_polarisation": {"across c": 2.7, "along c": 2.42}, "birefringence_at_long_wavelengths": 0.057, "birefringence_at_589_nm": 0.465, "abbe_number": null, "onset_of_direct_absorption_at_1_per_μm_eV": 1.4, "onset_above_band_gap_eV": 0.05, "onset_of_direct_absorption_at_10_per_μm_eV": 1.85, "direct_absorption_at_589_nm_per_μm": 17, "efficiency_of_an_ideal_solar_cell_0.5_μm_thick_by_direct_absorption_percent": 31.9}, "structure": {"cell": {"a": 4.802, "c": 25.649}, "sites": [["Tl", "3a", 0, 0, 0], ["Ru", "3b", 0, 0, 0.5], ["P", "6c", 0, 0, 0.2327], ["O", "6c", 0, 0, 0.2907], ["O", "18f", 0.0154, 0.3824, 0.8773]], "relaxed_in": "r²SCAN", "starting_structure": "a calculated one, made by putting other elements into a structure from the Materials Project or the Crystallography Open Database and relaxing it with the learned potential PET-OMat"}, "ground_state": {"method": "r²SCAN", "program": "dft", "energy_above_hull_meV_per_atom": 26, "magnetic_order": "antiferromagnetic"}, "notes_on_the_results": {"notes": ["Every transition is moved up by 0.56 eV, which makes the least direct gap 1.36 eV, as in HSE06. That is also its band gap, to within 0.02 eV.", "The transition across r²SCAN's least direct gap is weak: its Kane energy 2|p|²/m is 0.05 eV, as a mean over polarisations (0.06 across c and 0.02 along c). No transition at that point up to 3.0 eV higher has a mean Kane energy of 1 eV.", "The polarisations' onsets lie close together: their spread, from where one reaches 1 per μm to where all do, is 0.07 eV.", "Up to 8 eV, the mean ε₂, smoothed by 0.1 eV, has 5 peaks, of which the lowest in energy and the most prominent are 4.3 at 2.2 eV, 2.1 at 3.9 eV, 2.3 at 4.7 eV and 4.7 at 7.0 eV.", "Light of 589 nm lies above the direct gap, so the index there is the real part of a complex one, which we haven't tested and which can change fast with the wavelength. The mean index doesn't rise from 656 nm to 486, where it is 2.77 and 2.23, so it has no Abbe number.", "The mean indices, the absorption, its onsets and the efficiency are from n and k averaged over the three principal polarisations, whose permittivities are the eigenvalues of the complex tensor. The electronic permittivity is the mean of those eigenvalues in the static limit, and so needn't be the mean index squared. At 589 nm the three polarisations have indices of 2.40, 2.53 and 2.91, and coefficients 4πk/λ of 10, 24 and 17 per μm. The principal polarisations aren't all linear here, so their indices differ from those of linear ones, which give the birefringence. The calculated state has less symmetry than the space group, so the principal polarisations aren't those that the space group singles out, and this spectrum is that of one domain. A figure across c is from ε averaged over that plane. Where the polarisations differ much, a real film or powder can be far from their mean, depending on its grains' size and orientation.", "Sunlight (AM1.5G) offers 34.8 mA/cm² above the band gap of 1.35 eV, of which a film 500 nm thick on a mirror, with no reflection at its front, absorbs 33.0. With only the radiative loss of a perfect absorber with that gap, a film's efficiency would be 31.9%.", "In a magnet one shift for all transitions is crude, and those within an ion's own shell, which colour many such crystals, are missing. Its magnetic order, with its orbitals, has less symmetry than the given structure, and so adds to any difference between polarisations. Domains, or warmth, would average that part out. With Tl, spin–orbit coupling could lower the edge by anything from almost nothing to about 1.2 eV, and no value from this spectrum is corrected for that. If p, d or f levels of Tl form a band edge, spin–orbit coupling mixes them, which can brighten a weak or forbidden transition, though not one that parity forbids.", "The order of its spins splits polarisations that the given structure makes alike, so the spread of the onsets is unsure, and the birefringence may owe something to that order.", "The remaining notes are on the crystal's structure and ground state.", "A non-collinear magnetic order, of which none was calculated, is likely to be lower.", "Without a U, the gap in r²SCAN of a compound with moments on an open d shell can be several times too narrow."]}, "run_times": {"this_property": ["HSE06 single point with band energies (24 atoms, 30 k-points, bands at 8 k-points, spin-polarised): 61 s on 16 vCPUs (AMD EPYC).", "r²SCAN single point with independent-particle optics (24 atoms, 128 k-points, 170 bands, k·p interpolation between the k-points, spin-polarised): 2.1 min on 16 vCPUs (Intel Xeon).", "r²SCAN single point with independent-particle optics (24 atoms, 128 k-points, 1 k-point for the optics, 42 empty bands, spin-polarised): 26 s on 16 vCPUs (AMD EPYC).", "Together these used 56 vCPU-minutes."]}}